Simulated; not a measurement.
{"formula": "Rh3Ir", "space_group": "P4/mmm", "property": "optical response and colour of a metal", "method": {"name": "r²SCAN", "program": "dft", "known_error": "In our tests on 21 metals, its reflectance near 633 nm missed the measured one by 4 percentage points in the median, but by 19 to 28 in copper, TiN and AuAl₂, and in an earlier test by 38 in VN."}, "notes": ["The spectrum is that of independent particles, without local fields or spin–orbit coupling. The free electrons' damping isn't calculated, but taken as 0.1 eV. The transitions between bands are smeared by 0.1 eV, and their lifetimes, which would smooth peaks and dips, are left out.", "A reflectance is a flat surface's at normal incidence, and the colour is that of its mirror reflection in daylight. They and ε are means over polarisations. The film is free-standing and has that mean ε, and the sunlight is AM1.5G. The sphere is far smaller than the wavelength, and a value for a range is a mean over photon energy.", "The lowest plasmon is taken as the first energy at which ε₁ rises through zero with an ε₂ under 2, or under 5 if that zero is sharp. The strongest peak of energy loss can lie far higher. Over 8 eV ε₁ often grazes zero, so the plasmon can be many eV wide, and another zero could have counted. Its energy hasn't been tested against measurement."], "values": {"unscreened_plasma_energy_of_free_electrons_eV": 9.2, "least_unscreened_plasma_energy_over_polarisations_eV": 8.98, "polarisation_of_plasmon_and_onset": "none, as they are those of the mean ε", "lowest_plasmon_eV": 9.02, "interband_onset_eV": null, "reflectance_percent": {"450 nm": 78, "550 nm": 82, "633 nm": 81, "650 nm": 81}, "permittivity_at_633_nm": {"ε1": -37, "ε2": 36}, "interband_ε2": {"0.5 eV": 130, "0.75 eV": 70, "1 eV": 55, "1.25 eV": 50, "1.5 eV": 48, "2 eV": 34, "3 eV": 16, "5 eV": 3.8}, "plasmonic_quality_−ε1/ε2_at_633_nm": 1.0, "colour_CIELAB": {"L*": 92, "a*": -1, "b*": 3, "C*": 3}, "sunlight_absorbed_by_an_opaque_piece_percent": 17, "daylight_through_a_10_nm_film_percent": 9, "width_of_hyperbolic_range_eV": 0.0, "absorption_of_a_small_sphere_in_water_um2_per_um3": {"400 to 700 nm": 6.3, "700 to 1350 nm": 1.5}, "mean_interband_ε2_from_800_to_2500_nm": 63}, "structure": {"cell": {"a": 2.695, "c": 7.623}, "sites": [["Rh", "1a", 0, 0, 0], ["Rh", "2h", 0.5, 0.5, 0.2512], ["Ir", "1b", 0, 0, 0.5]], "relaxed_in": "r²SCAN", "starting_structure": "a calculated one from the Alexandria database"}, "ground_state": {"method": "r²SCAN", "program": "dft", "energy_above_hull_meV_per_atom": 9, "magnetic_order": "none"}, "notes_on_the_results": {"notes": ["The free electrons' plasma energy is 9.20 eV (9.3 across c and 9.0 along c). With the transitions between bands, the lowest plasmon lies at 9.02 eV, where the mean ε₁ rises through zero and ε₂, with the free electrons' part, is 1.7.", "The mean ε₂ of the transitions between bands is already over 1 at 0.3 eV, the lowest energy that is looked at, so no onset is given. A clear window, in which it stays under 1 just above the plasmon, is looked for only where the plasmon lies under 5 eV.", "The absorption of a small sphere of it in water has no strong, clear peak between 0.5 and 5 eV, but rises to 77 μm² per μm³ by 5 eV. The sphere's plasmon needs ε₁ near −3.5 and a small ε₂.", "The remaining notes are on the crystal's structure and ground state.", "Another structure of this formula, one from the Materials Project in space group I4/mmm, lies 5 meV per atom below the crystal."]}, "run_times": {"this_property": ["r²SCAN single point with independent-particle optics (4 atoms, 1,024 k-points, 75 bands, k·p interpolation between the k-points): 82 s on 4 vCPUs (Intel Xeon)."]}}